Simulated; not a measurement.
{"material": "amorphous Si₅₈Al₃₅Ca₇ oxynitride with 14% N", "family": "silicate glasses and oxynitrides", "design": {"base": "Si", "second": "Ca", "second_percent": 7, "third": "Al", "third_percent": 35, "fourth": null, "fourth_percent": 0, "nitrogen": 14}, "nominal_atomic_percent": {"Al": 13.26, "Ca": 2.65, "N": 8.7, "O": 53.43, "Si": 21.97}, "method": "The learned potential PET-MAD-S 1.6 cooled 6 melts of about 100 atoms (starting temperature 3800 to 4200 K) at 83 to 93 K/ps, with its pressure corrected to DFT's, to 45% of their starting temperature, and then to 300 K in a few ps. r²SCAN+rVV10 then relaxed each glass's atoms and volume at 0 K. Springs kept the hot anions from pairing. So fast a quench leaves more disorder than a real glass has, and the composition may really crystallise or unmix. VASP then calculated the cells in r²SCAN+rVV10 at one k-point, without spin. A cell counts as relaxed if no force is over 0.15 eV/Å. A learned potential proposes how the ions follow a strain or a field, and directions in which it slides are pinned. That can leave one cell's modulus a fifth too high. The moduli are Voigt's averages, an upper bound. Neighbours are counted within 1.32 times the cation's usual distance to its three nearest anions, and their means are over the cations. The mean bond length averages each kind of bond's median. The formation energy is from the elements' crystals and molecules, whose runs had their own cutoff and k-meshes, with no correction. The electrons' responses are plain r²SCAN's. The spectrum is of independent electrons on a finer mesh, with the empty bands raised by HSE06's shift. Tauc's line is fitted where α is 30,000 to 200,000 per cm, and no gap is given where it ends well below the cells' lowest transitions. The index is at 633 nm, from ε∞ in a finite field, with that spectrum's dispersion.", "check_against_measurements": {"summary": "Against measurements on dense films and bulk glasses of oxides and oxynitrides, this method's mean error, and its root-mean-square error in a change, were: density 1% low and 5% (45 cases); Young's modulus 18% low and 21% (29 cases); index 1% high and 3% (34 cases); dielectric constant κ 3% low and 37% (76 cases); Tauc gap 13% low and 23% (31 cases, and 1 with no value). Over amorphous materials of all sorts, they were 1% high and 2% for 50 bond lengths, and 1% high and 13% for 53 coordination numbers. No formation energy or thermal conductivity was compared.", "properties": {"density": {"bar": "met", "least_change_taken_as_resolved": "12%"}, "Young's modulus": {"bar": "missed, with an error in a change of 21% (23% among films), against a bar of 11% and 64% for predicting no change", "least_change_taken_as_resolved": "26%"}, "refractive index": {"bar": "missed, with an error in a change of 4.1% among films, against a bar of 3.5% and 19% for predicting no change", "least_change_taken_as_resolved": "7%"}, "dielectric constant κ": {"bar": "missed, with an error in a change of 37% (45% among films), against a bar of 15% and 90% for predicting no change", "least_change_taken_as_resolved": "57%"}, "Tauc gap": {"bar": "missed, with an error in a change of 23%, against a bar of 9% and 39% for predicting no change", "least_change_taken_as_resolved": "26%"}, "mean bond length": {"bar": "missed, with an error in a change of 2.7% among films, against a bar of 2% and 22% for predicting no change", "least_change_taken_as_resolved": "4%"}, "mean coordination number": {"bar": "missed, with an error in a change of 13% (15% among films), against a bar of 10% and 69% for predicting no change", "least_change_taken_as_resolved": "17%"}}}, "density_g_per_cm3": {"mean": 2.627, "standard_error": 0.052, "cells": 6}, "youngs_modulus_gpa": {"mean": 100.799, "standard_error": 5.865, "cells": 6}, "refractive_index": {"mean": 1.607, "standard_error": 0.017, "cells": 4}, "static_dielectric_constant": {"mean": 6.286, "standard_error": 0.305, "cells": 4}, "tauc_gap_ev": {"mean": 6.189, "standard_error": 0.045, "cells": 4}, "mean_coordination": {"mean": 4.273, "standard_error": 0.046, "cells": 6}, "mean_bond_length_angstrom": {"mean": 1.792, "standard_error": 0.012, "cells": 6}, "formation_energy_ev_per_atom": {"mean": -2.773, "standard_error": 0.014, "cells": 6}, "reuss_lower_bound_on_youngs_modulus_gpa": 94.034, "neighbours": {"Al": {"N": {"number": 0.575, "median_distance_angstrom": 1.856}, "O": {"number": 3.575, "median_distance_angstrom": 1.778}}, "Ca": {"N": {"number": 0.438, "median_distance_angstrom": 2.616}, "O": {"number": 6.562, "median_distance_angstrom": 2.479}}, "N": {"Al": {"number": 0.885, "median_distance_angstrom": 1.856}, "Ca": {"number": 0.135, "median_distance_angstrom": 2.616}, "Si": {"number": 2.154, "median_distance_angstrom": 1.711}}, "O": {"Al": {"number": 0.894, "median_distance_angstrom": 1.778}, "Ca": {"number": 0.328, "median_distance_angstrom": 2.479}, "Si": {"number": 1.294, "median_distance_angstrom": 1.628}}, "Si": {"N": {"number": 0.855, "median_distance_angstrom": 1.711}, "O": {"number": 3.16, "median_distance_angstrom": 1.628}}}, "spectrum": {"note": "Near and below the gap it includes the defect states that so fast a quench leaves.", "photon_energy_ev": [5.2, 5.7, 6.2, 6.7, 7.2, 7.7, 8.2, 8.7, 9.2], "epsilon_2": [0.005, 0.013, 0.037, 0.099, 0.213, 0.47, 0.762, 1.091, 1.428]}, "notes_on_the_results": {"remarks": ["HSE06's highest filled and lowest empty levels at Γ, which may be a defect's, lie 4.70, 4.88, 4.79, 5.25 eV apart in the cells. It puts the six levels on each side of the gap 1.07 eV further apart, on average, than r²SCAN does.", "Tauc's line is fitted to the cells' mean r²SCAN spectrum of independent electrons, raised by that much, where α is 30,000 to 200,000 cm⁻¹. α first reaches 10,000 cm⁻¹ at 6.40 eV and 100,000 cm⁻¹ at 7.75 eV.", "The cells' own indices are 1.584, 1.583, 1.654, 1.606, and those cells' mean density is 2.602 g/cm³."]}, "run_times": ["melt and quench on the learned potential PET-MAD-S 1.6 (with VASP's single points, to correct its pressure), 6 runs (98 to 101 atoms): 6,014 to 8,423 s each on 4 vCPUs (AMD EPYC).", "r²SCAN+rVV10 relaxation in VASP, 6 runs (98 to 101 atoms): 360 to 756 s each on 16 vCPUs (AMD EPYC, Intel Xeon).", "r²SCAN response to a field in VASP, 4 runs (100 to 101 atoms): 1,109 to 1,699 s each on 16 vCPUs (AMD EPYC, Intel Xeon).", "r²SCAN+rVV10 force constants in VASP, 4 runs (100 to 101 atoms): 394 to 684 s each on 16 vCPUs (AMD EPYC, Intel Xeon).", "r²SCAN+rVV10 elastic constants in VASP, 6 runs (98 to 101 atoms): 814 to 1,088 s each on 16 vCPUs (AMD EPYC, Intel Xeon).", "HSE06 levels in VASP, 4 runs (100 to 101 atoms): 140 to 217 s each on 16 vCPUs (AMD EPYC, Intel Xeon).", "r²SCAN optical spectrum in VASP, 4 runs (100 to 101 atoms): 568 to 705 s each on 16 vCPUs (AMD EPYC).", "r²SCAN response to a field in VASP (again, by damped steps, as the Born charges had missed their sum rule) (101 atoms): 1,323 s on 16 vCPUs (Intel Xeon)."]}